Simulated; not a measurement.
{"material": "amorphous SiO₂/largely crystalline HfO₂ with an oxide layer of 50% Al and 50% P", "family": "dipole layers between amorphous silica and largely crystalline hafnia", "design": {"dopant": "P", "codopant": "Al", "share": 50}, "added_cations_1e14_per_cm2": {"Al": 3.63, "P": 3.63}, "method": "Learned potentials made this structure. NEP89 quenched the two films, and PET-MAD relaxed them, and then, with every mass set to 25 u, melted the middle of the stack at 5000 K, held it at 3200 K for 4.5 ps, cooled it to 1400 K in 9 ps and then to 100 K, and relaxed it. r²SCAN at 500 eV (PAW, Γ point, dipole correction) then relaxed it for up to 12 steps, towards 0.12 eV/Å. Atoms tagged 0 stayed where the potentials put them, and those tagged 2 moved as one body. The undoped stacks' and crystalline oxides' values were calculated beforehand in the DFT code, with the same PAW files. A threshold shift is the vacuum step of a blank, which is the same stack with a layer of HfO₂, less this stack's. In trials with P alone, no chain of bonds joined the silica to the hafnia in 3 of 16 cells. The shift of such a cell is that of two separate faces with the oxide between them, and not of a bonded gate stack.", "check_against_measurements": "This method missed its check: for six elements, differences between mean shifts were 0.32 V off, where 0.25 was allowed and predicting no change gives 0.44. That supports a large change's direction, and not its size. The other quantities are unchecked. Measured with Al alone, in other stacks: +40 mV for each 10¹⁴/cm² (Suarez-Segovia et al., IEEE Electron Device Letters), and +0.12 V for 0.56 nm of its oxide (Zheng et al., IEEE Transactions on Electron Devices, 2022). No measured shift was compared for P.", "limits": "There is no silicon channel, gate metal or fixed charge, and the layer was put at the interface by hand. The potentials have no explicit long-range electrostatics. PET-MAD's energies favour large dipoles more than r²SCAN's do, so it probably exaggerates differences between layers. The slab's free faces can set its gap. The melt's height is fixed by an assumed volume for each oxide, which the added thickness mostly repeats.", "note": "This is one small glass. Its step scatters from glass to glass by 0.6 to 1.2 V, depending on the layer, so only the mean of many is a prediction. A state's shares are as the DFT code divides it among the atoms, and another division would give other shares.", "zero_of_the_shifts": "The blank only adds HfO₂ to HfO₂, which should shift nothing, yet its vacuum step lies 0.26 ± 0.05 V from that of the stack with no layer, for an unknown cause. So the zero of these shifts is unsure by about that much, and those from the blank were mostly more negative than the measured ones. This layer's mean shift is negative from the blank and positive from the stack with no layer, so the calculation doesn't show which way it moves a threshold.", "threshold_shift_of_all_cells_V": {"mean": -0.025, "standard_error": 0.11, "cells": 124, "mean_from_the_stack_with_no_layer": 0.246}, "r2SCAN": {"vacuum_step_hafnia_less_silica_eV": -2.147, "slab_gap_eV": 3.885, "highest_filled_state_shares": {"Si": 0.04, "O": 0.95, "Hf": 0.0, "P": 0.0, "Al": 0.01}, "lowest_empty_state_shares": {"Si": 0.0, "O": 0.39, "Hf": 0.61, "P": 0.0, "Al": 0.0}, "threshold_shift_V": 0.281, "largest_force_left_eV_per_angstrom": 0.094, "dopants": {"Al": {"effective_coordination_number": 4.05, "oxygen_bond_angstrom": 1.775, "share_of_its_oxygens_on_Si": 0.35, "share_of_its_oxygens_on_Hf": 0.53}, "P": {"effective_coordination_number": 3.93, "oxygen_bond_angstrom": 1.533, "share_of_its_oxygens_on_Si": 0.25, "share_of_its_oxygens_on_Hf": 0.62}}, "Si_O_Si_bridges": 42, "oxygens_on_one_Si": 12, "O_O_bonds": 0}, "structure_from_the_learned_potentials": {"cell_angstrom": [10.5, 10.5, 30.0], "elements": "Si O O O O Si O Si O O O O O O O O Si O O O O Si Si O Si Si Si Si O O O O O O O O O Si O O O Si Si O O O Si O Si Si Si Si O O Si O O O O O O O Si Si O O Si Si O Si O O O O O O O Hf O O O O O O Hf Hf Hf Hf Hf Hf Hf O O Hf Hf Hf Hf Hf Hf Hf Hf Hf Hf O O O O O Hf O O O Hf O O Hf O O O O O O O O O O O O O Hf O O Hf O O O O O Hf O O O O O P O P O P Al O O P O O O O Al Al O O O O O O Al O O", "tags": "000001100110010111111111100010001000000110111110011101001001010011111110221112121112121112222121111112212212211121221112221222122211222211122112111111111111111111111111", "positions_angstrom": [[9.438, 1.567, 7.602], [3.667, 6.087, 7.761], [10.252, 8.343, 5.982], [7.912, 2.169, 7.755], [0.241, 3.894, 8.883], [0.41, 8.947, 11.964], [4.977, 2.782, 14.248], [0.986, 3.529, 7.51], [6.335, 0.138, 7.516], [6.775, 5.727, 11.798], [5.993, 10.41, 11.815], [3.45, 8.221, 9.285], [4.907, 9.695, 5.625], [1.293, 2.06, 10.897], [9.073, 8.654, 8.481], [2.999, 6.126, 12.368], [2.089, 4.953, 11.879], [5.76, 2.489, 11.816], [3.824, 1.203, 10.773], [4.552, 0.153, 13.996], [5.097, 7.82, 12.066], [6.149, 7.069, 11.082], [6.318, 2.551, 13.321], [0.959, 5.428, 10.805], [10.172, 4.973, 9.955], [6.342, 1.71, 7.872], [2.511, 9.424, 8.695], [1.383, 8.343, 6.185], [10.133, 8.649, 13.349], [2.467, 2.821, 7.632], [5.47, 8.047, 7.565], [5.261, 2.635, 7.056], [7.463, 3.636, 13.174], [9.355, 0.16, 6.821], [1.267, 4.969, 6.836], [10.402, 2.577, 6.746], [9.43, 6.233, 9.222], [3.481, 10.419, 6.036], [10.253, 1.352, 8.996], [1.73, 10.274, 9.75], [5.389, 6.538, 9.736], [2.72, 5.62, 6.515], [3.858, 1.598, 14.175], [8.999, 4.351, 10.971], [6.038, 1.579, 9.472], [6.613, 9.093, 14.456], [2.779, 2.237, 11.469], [7.583, 8.795, 6.236], [6.082, 9.27, 6.701], [5.445, 1.193, 10.913], [6.09, 10.292, 13.503], [9.007, 7.704, 9.792], [2.229, 6.995, 5.751], [10.412, 10.457, 11.474], [9.071, 9.065, 6.892], [2.196, 9.582, 5.466], [9.744, 2.647, 14.519], [1.453, 8.596, 7.791], [3.56, 4.339, 5.848], [7.532, 7.818, 10.522], [3.37, 10.364, 7.677], [10.203, 8.023, 10.825], [4.518, 7.212, 8.574], [3.714, 2.834, 6.535], [6.957, 1.152, 13.83], [3.085, 3.8, 11.261], [9.545, 1.553, 15.641], [7.997, 4.772, 12.164], [1.412, 3.489, 15.979], [0.579, 0.778, 10.257], [2.747, 1.86, 13.06], [3.457, 1.497, 5.605], [0.358, 9.914, 22.507], [3.862, 2.14, 22.716], [10.093, 5.224, 15.362], [7.094, 1.23, 18.604], [3.717, 2.378, 19.788], [7.361, 0.668, 24.096], [3.961, 9.384, 19.205], [7.357, 9.913, 22.509], [5.756, 3.87, 20.852], [6.07, 7.066, 16.842], [2.049, 3.823, 20.802], [5.609, 7.074, 24.527], [6.306, 5.057, 17.373], [3.86, 0.666, 24.095], [0.185, 10.056, 20.453], [8.995, 7.784, 18.816], [0.638, 5.211, 17.354], [2.109, 8.505, 22.992], [9.11, 3.258, 23.012], [9.108, 4.632, 24.481], [2.111, 1.818, 24.531], [9.843, 8.857, 15.238], [5.61, 8.504, 22.992], [2.351, 7.891, 19.151], [7.581, 4.74, 20.442], [7.391, 10.329, 20.376], [5.467, 7.87, 19.171], [4.049, 4.411, 20.082], [3.862, 0.409, 20.539], [7.359, 5.924, 24.106], [3.859, 5.925, 24.106], [6.689, 6.107, 19.164], [9.109, 7.073, 24.527], [5.608, 9.879, 24.459], [5.806, 8.507, 20.94], [2.107, 4.632, 24.48], [5.61, 3.256, 23.012], [1.946, 8.728, 20.891], [4.597, 4.6, 18.169], [0.579, 3.675, 18.758], [0.359, 5.924, 24.105], [1.684, 0.929, 20.274], [3.857, 4.664, 22.526], [0.36, 0.668, 24.095], [9.179, 3.587, 20.893], [5.703, 0.781, 20.836], [3.17, 8.071, 17.182], [0.358, 4.666, 22.525], [5.609, 4.632, 24.48], [7.36, 4.666, 22.526], [0.306, 8.761, 18.804], [0.36, 2.143, 22.716], [9.112, 9.877, 24.46], [2.108, 7.074, 24.525], [1.198, 8.521, 15.804], [3.86, 7.388, 22.71], [0.358, 7.387, 22.708], [9.11, 8.503, 22.992], [9.514, 6.183, 17.666], [9.135, 6.118, 20.265], [2.111, 3.256, 23.012], [9.11, 1.816, 24.534], [7.359, 7.387, 22.709], [7.361, 2.142, 22.717], [8.776, 2.144, 16.968], [9.155, 0.752, 20.301], [0.221, 4.844, 20.455], [5.612, 1.817, 24.534], [2.11, 9.879, 24.46], [1.294, 6.119, 19.094], [9.045, 8.724, 20.807], [3.855, 9.913, 22.507], [7.419, 2.397, 17.742], [7.234, 8.903, 18.905], [2.478, 7.634, 15.88], [1.279, 4.285, 13.1], [1.833, 2.042, 16.408], [7.084, 8.114, 15.865], [6.371, 2.927, 16.782], [7.671, 3.763, 18.557], [8.687, 5.684, 14.83], [1.987, 6.186, 16.169], [2.268, 1.949, 17.814], [8.956, 5.493, 13.316], [9.077, 0.137, 15.157], [3.385, 7.741, 12.712], [0.422, 3.882, 14.445], [8.451, 7.196, 14.934], [3.008, 1.552, 15.573], [7.564, 4.998, 15.547], [3.869, 6.631, 19.748], [8.535, 8.602, 16.842], [1.997, 8.731, 12.187], [1.905, 2.488, 19.472], [0.6, 1.152, 16.183], [3.298, 7.771, 14.611]]}, "structure_after_r2SCAN": {"cell_angstrom": [10.5, 10.5, 30.0], "elements": "Si O O O O Si O Si O O O O O O O O Si O O O O Si Si O Si Si Si Si O O O O O O O O O Si O O O Si Si O O O Si O Si Si Si Si O O Si O O O O O O O Si Si O O Si Si O Si O O O O O O O Hf O O O O O O Hf Hf Hf Hf Hf Hf Hf O O Hf Hf Hf Hf Hf Hf Hf Hf Hf Hf O O O O O Hf O O O Hf O O Hf O O O O O O O O O O O O O Hf O O Hf O O O O O Hf O O O O O P O P O P Al O O P O O O O Al Al O O O O O O Al O O", "tags": "000001100110010111111111100010001000000110111110011101001001010011111110221112121112121112222121111112212212211121221112221222122211222211122112111111111111111111111111", "positions_angstrom": [[9.438, 1.567, 7.602], [3.667, 6.087, 7.761], [10.252, 8.343, 5.982], [7.912, 2.169, 7.755], [0.241, 3.894, 8.883], [0.58, 9.053, 11.836], [5.018, 3.229, 14.08], [0.986, 3.529, 7.51], [6.335, 0.138, 7.516], [6.843, 5.855, 11.743], [6.147, 10.739, 11.915], [3.45, 8.221, 9.285], [4.907, 9.695, 5.625], [1.369, 2.167, 10.876], [9.073, 8.654, 8.481], [3.322, 6.476, 11.836], [2.323, 5.284, 11.698], [6.061, 2.815, 11.73], [3.953, 1.431, 10.983], [4.662, 0.585, 14.049], [5.331, 8.116, 11.931], [6.275, 7.203, 11.004], [6.431, 2.967, 13.29], [1.093, 5.539, 10.667], [10.255, 5.025, 9.945], [6.342, 1.71, 7.872], [2.511, 9.424, 8.695], [1.383, 8.343, 6.185], [10.384, 8.712, 13.248], [2.467, 2.821, 7.632], [5.47, 8.047, 7.565], [5.261, 2.635, 7.056], [7.61, 4.027, 13.329], [9.355, 0.16, 6.821], [1.267, 4.969, 6.836], [10.402, 2.577, 6.746], [9.43, 6.233, 9.222], [3.481, 10.419, 6.036], [10.253, 1.352, 8.996], [1.813, 10.383, 9.72], [5.484, 6.612, 9.703], [2.72, 5.62, 6.515], [3.937, 2.018, 14.173], [9.171, 4.499, 11.103], [6.036, 1.652, 9.463], [6.821, 9.579, 14.49], [2.811, 2.441, 11.515], [7.583, 8.795, 6.236], [6.082, 9.27, 6.701], [5.576, 1.467, 10.973], [6.213, 10.735, 13.572], [9.12, 7.733, 9.779], [2.229, 6.995, 5.751], [10.489, 10.546, 11.436], [9.071, 9.065, 6.892], [2.196, 9.582, 5.466], [10.134, 3.205, 14.181], [1.453, 8.596, 7.791], [3.56, 4.339, 5.848], [7.687, 7.909, 10.532], [3.37, 10.364, 7.677], [10.381, 8.093, 10.721], [4.518, 7.212, 8.574], [3.714, 2.834, 6.535], [7.033, 1.607, 13.92], [3.168, 3.97, 11.212], [9.802, 2.114, 15.269], [8.135, 5.055, 12.207], [1.638, 4.053, 15.946], [0.656, 0.878, 10.232], [2.719, 2.196, 13.142], [3.457, 1.497, 5.605], [0.972, 10.904, 22.334], [4.477, 3.13, 22.542], [10.307, 5.752, 15.262], [7.611, 1.904, 18.37], [4.241, 3.239, 19.501], [7.975, 1.658, 23.923], [4.541, 10.192, 18.92], [7.971, 10.903, 22.336], [6.315, 4.651, 20.711], [6.516, 7.856, 16.922], [2.651, 4.754, 20.65], [6.223, 8.064, 24.354], [6.648, 5.778, 17.292], [4.475, 1.656, 23.922], [0.789, 10.996, 20.264], [9.64, 8.662, 18.651], [1.019, 5.966, 17.185], [2.723, 9.495, 22.819], [9.724, 4.248, 22.838], [9.722, 5.622, 24.308], [2.725, 2.808, 24.358], [10.246, 9.456, 15.006], [6.224, 9.494, 22.818], [2.9, 8.777, 18.918], [8.138, 5.489, 20.251], [7.948, 11.182, 20.184], [6.023, 8.653, 19.043], [4.606, 5.276, 19.935], [4.437, 1.241, 20.294], [7.973, 6.914, 23.933], [4.473, 6.915, 23.932], [7.007, 6.747, 19.124], [9.723, 8.063, 24.354], [6.222, 10.869, 24.286], [6.357, 9.474, 20.772], [2.721, 5.622, 24.307], [6.225, 4.246, 22.839], [2.573, 9.669, 20.683], [4.884, 5.447, 17.978], [1.13, 4.553, 18.678], [0.973, 6.914, 23.932], [2.308, 1.865, 20.34], [4.472, 5.654, 22.353], [0.974, 1.658, 23.922], [9.813, 4.487, 20.735], [6.263, 1.671, 20.603], [3.564, 8.721, 16.883], [0.972, 5.656, 22.352], [6.223, 5.622, 24.307], [7.974, 5.656, 22.352], [0.912, 9.702, 18.602], [0.974, 3.132, 22.543], [9.726, 10.867, 24.287], [2.722, 8.063, 24.352], [1.659, 9.27, 15.458], [4.474, 8.378, 22.537], [0.973, 8.377, 22.535], [9.724, 9.493, 22.819], [9.958, 7.029, 17.473], [9.617, 6.966, 20.037], [2.726, 4.246, 22.838], [9.725, 2.806, 24.36], [7.973, 8.377, 22.536], [7.976, 3.132, 22.544], [8.95, 2.806, 16.496], [9.714, 1.63, 20.083], [0.798, 5.807, 20.299], [6.226, 2.807, 24.361], [2.725, 10.869, 24.287], [1.739, 7.045, 18.86], [9.71, 9.624, 20.656], [4.469, 10.903, 22.334], [7.776, 3.103, 17.505], [7.846, 9.623, 18.811], [2.852, 8.282, 15.597], [1.688, 4.986, 13.139], [1.984, 2.586, 16.388], [7.53, 8.8, 15.867], [6.578, 3.635, 16.755], [8.159, 4.452, 18.322], [8.922, 6.281, 14.745], [2.254, 6.879, 15.924], [2.281, 2.442, 17.834], [9.031, 6.034, 13.232], [9.46, 0.7, 14.655], [3.621, 8.037, 12.449], [0.735, 4.475, 14.368], [8.79, 7.79, 14.947], [3.226, 2.092, 15.65], [7.774, 5.661, 15.487], [4.361, 7.5, 19.606], [9.034, 9.411, 16.678], [2.173, 8.956, 12.03], [2.431, 3.348, 19.374], [0.766, 1.716, 16.035], [3.661, 8.198, 14.323]]}, "run_times": ["melt and quench of 2 cells with the learned potential PET-MAD, 64 runs (168 atoms): 2,604 to 7,128 s each on 4 vCPUs (AMD EPYC, Intel Xeon).", "r²SCAN relaxation, 127 runs (168 atoms): 114 to 1,436 s each on 16 vCPUs (AMD EPYC, Intel Xeon).", "HSE06 single point, 4 runs (168 atoms): 409 to 771 s each on 16 vCPUs (AMD EPYC, Intel Xeon)."]}